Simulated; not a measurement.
{"formula": "Pu3I7Br", "space_group": "P3m1", "property": "relaxed structure and formation energy", "method": {"name": "r²SCAN+rVV10", "program": "dft", "known_error": "On compounds of Pa to Cm in our tests, with or without rVV10, it missed over 50 measured formation enthalpies by 0.07 to 0.08 eV per atom and 147 volumes by 2.2% on average. Its competing phases and elements may have used any of our builds. Put on one zero, their energies agreed within 0.13 meV per atom in nine of ten, but about one magnetic run in fifty ended in another state."}, "notes": ["A learned potential took the relaxation's first steps, and DFT finished it. No distortion of lower symmetry was looked for, except any that an order of spins or orbitals brings, so the crystal may be unstable against one.", "The hull is built from a list of measured and predicted phases of these elements, in the same method. Most of those were relaxed by a learned potential and then loosely by DFT, which in a few left the potential's cell as it was.", "In our tests the cohesive energies of Th to Cm missed by up to 1 eV per atom.", "The density takes Pu's mass number as 244.", "The states at the Fermi level are averaged over about 0.1 eV.", "A label such as I1 counts that element's sites, in the structure's order.", "Our list of phases has no other structure of this formula, so none was compared.", "A partly filled 5f shell has several states in r²SCAN, and a calculation can end in one that is up to 0.1 eV per atom above the lowest, with another gap and another ranking of the magnetic orders. In our tests, r²SCAN's volumes for metals with moments on plutonium ran from 6% too small to 10% too large. In our tests, r²SCAN put plutonium's dihalides, Pu₂Cl₅ and Pu₂Br₅ 50 to 150 meV per atom below mixtures of the metal and the trihalide. That is doubtful, since a study of the phase diagram of Pu and PuCl₃ found no lower chloride (Los Alamos report LADC-5728).", "The moments on plutonium are the spins alone, without the orbital moment, which opposes the spin and is usually as large or larger. The real moments on plutonium, and their order, may be quite different, and in many such metals they vanish. With five 5f electrons plutonium's real moment is about 1 μB at most, and with six it is zero, so a larger spin here doesn't mean a larger real moment.", "Plutonium has no stable isotope, so this crystal is radioactive.", "Without a U, r²SCAN+rVV10 can turn an insulating oxide or halide with moments into a metal.", "r²SCAN+rVV10 can give a metal moments that are too large, or that the real one lacks, and can choose the wrong order."], "caution": "Some of these results are doubtful; see the notes after them.", "structure": {"cell": {"a": 8.934, "c": 6.841}, "sites": [["Pu", "3d", 0.1688, 0.8312, 0], ["I", "1a", 0, 0, 0.2678], ["I", "3d", 0.4978, 0.5022, 0.2623], ["I", "3d", 0.8327, 0.1673, 0.7479], ["Br", "1b", "1/3", "2/3", 0.772]], "relaxed_in": "r²SCAN+rVV10", "before_relaxation": {"source": "a calculated one from the Alexandria database", "space_group": "P3m1", "cell": {"a": 8.974, "c": 7.345}, "sites": [["Pu", "3d", 0.1685, 0.8315, 0], ["I", "1a", 0, 0, 0.2482], ["I", "3d", 0.4964, 0.5036, 0.2424], ["I", "3d", 0.8369, 0.1631, 0.7626], ["Br", "1b", "1/3", "2/3", 0.7899]]}}, "values": {"formation_energy_eV_per_atom": -1.471, "energy_above_hull_meV_per_atom": 29, "cohesive_energy_eV_per_atom": 3.54, "band_gap_eV": 0.0, "states_at_fermi_level_per_eV_per_atom": 0.96, "unenhanced_sommerfeld_coefficient_mJ_per_K2_per_mol_of_atoms": 2.26, "density_g_per_cm3": 5.97, "volume_Å3_per_atom": 42.99, "magnetic_order": "ferrimagnetic", "kind_of_order_is_decided_in_this_method": false, "net_moment_μB_per_formula_unit": 0.01, "dimensions_of_bonding": 2, "is_polar": true, "nearest_neighbours_Å": {"Pu–Br": 2.99, "Pu–I": 3.11}, "neighbours": {"Pu": "1 Br at 2.99 Å and 5 I (2 at 3.11, 2 at 3.12 and 1 at 3.19 Å) [PuBrI₅ octahedron, angles 87 to 94°]", "I1": "3 Pu at 3.19 Å", "I2": "2 Pu at 3.11 Å (90° apart)", "I3": "2 Pu at 3.12 Å (93° apart)", "Br": "3 Pu at 2.99 Å"}, "lowest_mixture_of_other_formulas": [{"formula": "Pu2I5", "space_group": "P2_1/m", "share_of_atoms": 0.636, "formation_energy_eV_per_atom": -1.451, "structure_is_by_analogy": true}, {"formula": "PuI3", "space_group": "Cmcm", "share_of_atoms": 0.242, "formation_energy_eV_per_atom": -1.414, "structure_is_from": "the Materials Project"}, {"formula": "PuBr3", "space_group": "C2/m", "share_of_atoms": 0.121, "formation_energy_eV_per_atom": -1.936, "structure_is_from": "the Materials Project"}], "energy_above_that_mixture_meV_per_atom": 29}, "notes_on_the_results": {"notes": ["Another order lies about as low in the rougher runs, and the net moment is small, so the kind of order isn't decided.", "Through its 5 I and 1 Br, Pu shares edges with 4 Pu.", "The strongest bonds, judged by their lengths, form layers, and the shortest contact between those is I–I at 4.18 Å.", "The formation energy is relative to distorted δ-Pu (not its usual form, antiferromagnetic in r²SCAN+rVV10, unlike the real metal), solid I₂ and solid Br₂.", "Its opposed Pu moments are equal, as in an antiferromagnet, and it counts as ferrimagnetic only because the cell that was calculated lacks the symmetry that relates their sites in the structure that is given.", "In its magnetic order, a distortion strains the crystal by up to 0.5% and shifts atoms by up to 0.03 Å, which is averaged out in the structure that is given.", "Any gap is under 0.05 eV. Its Fermi level lies less than 0.1 eV above a gap of about 0.5 eV, with 2 electrons between them for every 22 atoms. Spin–orbit coupling, which is left out, splits the 5f bands of plutonium, and DFT can miss strong correlation in them, so the real states at the Fermi level may be quite different.", "A further run with spin–orbit coupling didn't finish."]}, "run_times": {"relaxation_and_ground_state": ["The learned potential PET-OMat, first guess at the structure, which DFT may not use (11 atoms): 8 s on 4 vCPUs (Intel Xeon).", "r²SCAN+rVV10 single point, 2 runs (11 atoms, spin-polarised): 3.7 min (72 k-points, light settings) and 14 min (3×3×3 k-mesh) on 4 vCPUs (Intel Xeon).", "r²SCAN+rVV10 single point, 15 runs (spin-polarised, light settings): from 49 s (11 atoms, 80 k-points) to 41 min (22 atoms, 40 k-points) on 16 vCPUs (Intel Xeon), summing to 1.9 h.", "r²SCAN+rVV10 relaxation, 4 runs (11 atoms, spin-polarised): from 2.2 min (243 k-points, 2 steps) to 19 min (5×5×5 k-mesh, 11 steps) on 16 vCPUs, summing to 37 min.", "r²SCAN+rVV10 relaxation, 3 runs (22 atoms, spin-polarised): from 2.5 h (48 k-points, 10 steps) to 3.9 h (126 k-points, 5 steps) on 32 vCPUs (Intel Xeon), summing to 10 h.", "r²SCAN+rVV10 relaxation, with its SCF unconverged, 3 runs (22 atoms, spin-polarised): from 15 min (48 k-points) to 53 min (126 k-points) on 16 vCPUs (Intel Xeon), summing to 1.8 h.", "r²SCAN+rVV10 relaxation, unfinished (22 atoms, 96 k-points, spin-polarised): 5.0 h on 32 vCPUs (Intel Xeon).", "r²SCAN+rVV10 single point with band energies, with its SCF unconverged, 2 runs (22 atoms, 96 k-points, spin-polarised): 33 min (bands at 32 k-points) and 40 min (bands at 102 k-points) on 16 vCPUs (Intel Xeon).", "r²SCAN+rVV10 single point with band energies, 2 runs (22 atoms, 96 k-points, spin-polarised): 39 min (bands at 32 k-points) and 58 min (bands at 102 k-points) on 32 vCPUs (Intel Xeon).", "r²SCAN+rVV10 single point with density of states (22 atoms, 30 k-points, 240-point k-mesh for the density of states, spin-polarised): 33 min on 16 vCPUs (Intel Xeon).", "r²SCAN+rVV10+SOC single point with density of states, with its SCF unconverged (22 atoms, 30 k-points, 240-point k-mesh for the density of states): 2.6 h on 16 vCPUs (Intel Xeon).", "r²SCAN+rVV10+SOC single point with density of states, unfinished (22 atoms, 30 k-points, 240-point k-mesh for the density of states): 5.0 h on 32 vCPUs (Intel Xeon).", "Together these used 833 vCPU-hours."]}}